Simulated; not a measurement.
{"material": "amorphous Si₆₂Al₃₁B₇ oxide", "family": "silicate glasses and oxynitrides", "design": {"base": "Si", "second": "B", "second_percent": 7, "third": "Al", "third_percent": 31, "fourth": null, "fourth_percent": 0, "nitrogen": 0}, "nominal_atomic_percent": {"Al": 11.03, "B": 2.49, "O": 64.41, "Si": 22.06}, "method": "One cell of this glass, which learned potentials quenched from the melt and DFT then relaxed. One cell's values scatter about the glass's. Springs kept the hot anions from pairing. So fast a quench leaves more disorder than a real glass has, and the composition may really crystallise or unmix. VASP then calculated the cells in r²SCAN+rVV10 at one k-point, without spin. A learned potential proposes how the ions follow a strain or a field, and directions in which it slides are pinned. That can leave one cell's modulus a fifth too high. The moduli are Voigt's averages, an upper bound. Neighbours are counted within 1.32 times the cation's usual distance to its three nearest anions, and their means are over the cations. The mean bond length averages each kind of bond's median. The formation energy is from the elements' crystals and molecules, with no correction. The electrons' responses are plain r²SCAN's. The spectrum is of independent electrons on a finer mesh, with the empty bands raised by HSE06's shift. Tauc's line is fitted where α is 30,000 to 200,000 per cm, and no gap is given where it ends well below the cells' lowest transitions. The index is at 633 nm, from ε∞ in a finite field, with that spectrum's dispersion.", "check_against_measurements": {"summary": "Against measurements on dense films and bulk glasses of oxides and oxynitrides, this method's mean error, and its root-mean-square error in a change, were: density 1% low and 5% (45 cases); Young's modulus 18% low and 21% (29 cases); index 1% high and 3% (34 cases); dielectric constant κ 3% low and 37% (76 cases); Tauc gap 13% low and 23% (31 cases, and 1 with no value). Over amorphous materials of all sorts, they were 1% high and 2% for 50 bond lengths, and 1% high and 13% for 53 coordination numbers. No formation energy or thermal conductivity was compared.", "properties": {"density": {"bar": "met", "least_change_taken_as_resolved": "12%"}, "Young's modulus": {"bar": "missed, with an error in a change of 21% (23% among films), against a bar of 11% and 64% for predicting no change", "least_change_taken_as_resolved": "26%"}, "refractive index": {"bar": "missed, with an error in a change of 4.1% among films, against a bar of 3.5% and 19% for predicting no change", "least_change_taken_as_resolved": "7%"}, "dielectric constant κ": {"bar": "missed, with an error in a change of 37% (45% among films), against a bar of 15% and 90% for predicting no change", "least_change_taken_as_resolved": "57%"}, "Tauc gap": {"bar": "missed, with an error in a change of 23%, against a bar of 9% and 39% for predicting no change", "least_change_taken_as_resolved": "26%"}, "mean bond length": {"bar": "missed, with an error in a change of 2.7% among films, against a bar of 2% and 22% for predicting no change", "least_change_taken_as_resolved": "4%"}, "mean coordination number": {"bar": "missed, with an error in a change of 13% (15% among films), against a bar of 10% and 69% for predicting no change", "least_change_taken_as_resolved": "17%"}}}, "atoms_in_the_cell": {"Al": 11, "B": 3, "O": 65, "Si": 22}, "density_g_per_cm3": 2.42, "youngs_modulus_gpa": 82.069, "mean_coordination": 3.917, "mean_bond_length_angstrom": 1.638, "formation_energy_ev_per_atom": -2.968, "static_dielectric_constant": 4.634, "refractive_index": 1.522, "tauc_gap_ev": 6.665, "bulk_modulus_gpa": 51.753, "shear_modulus_gpa": 33.208, "electronic_dielectric_constant": 2.289, "hse06_gap_between_levels_at_gamma_ev": 6.071, "failures": [], "structure_from_the_learned_potential": {"cubic_cell_side_angstrom": 11.106, "positions_angstrom": {"Al": [[6.963, 5.826, 5.765], [2.797, 0.159, 3.666], [4.202, 4.565, 10.53], [0.296, 10.946, 10.477], [2.267, 5.152, 4.421], [1.812, 2.617, 0.185], [9.632, 1.576, 4.703], [7.907, 10.965, 5.75], [10.435, 2.531, 7.673], [5.851, 1.178, 3.443], [11.037, 6.356, 2.579]], "B": [[4.129, 0.994, 1.242], [1.491, 10.455, 7.861], [0.877, 7.309, 0.397]], "O": [[8.887, 10.113, 6.903], [6.853, 7.134, 9.029], [5.418, 3.365, 10.282], [8.191, 6.972, 5.707], [2.256, 9.779, 2.954], [0.51, 10.386, 6.877], [1.195, 10.209, 0.63], [8.166, 1.663, 5.902], [7.045, 10.115, 10.599], [3.084, 1.548, 0.648], [2.487, 2.128, 6.376], [8.966, 1.6, 0.593], [0.671, 3.254, 8.403], [10.028, 5.72, 1.367], [5.545, 5.747, 4.557], [8.642, 8.505, 3.671], [1.222, 10.977, 9.048], [5.727, 2.81, 3.946], [8.144, 3.793, 1.697], [4.606, 5.75, 9.35], [5.311, 10.121, 7.067], [9.622, 2.292, 3.174], [10.407, 8.504, 5.536], [10.787, 9.983, 2.866], [3.573, 4.286, 3.674], [7.807, 5.593, 10.998], [8.465, 10.068, 1.674], [1.63, 5.816, 2.883], [0.598, 7.897, 1.688], [1.184, 3.949, 5.013], [4.602, 3.797, 6.033], [5.244, 0.522, 0.634], [9.426, 6.431, 9.186], [4.22, 0.824, 2.667], [0.284, 7.816, 10.421], [5.552, 6.478, 6.836], [6.326, 10.852, 4.82], [9.665, 1.706, 9.02], [2.752, 9.976, 7.574], [0.887, 5.905, 8.736], [2.476, 3.9, 10.074], [1.453, 3.758, 1.416], [4.356, 8.096, 8.379], [3.07, 6.445, 5.347], [9.806, 3.827, 10.71], [2.791, 4.492, 7.598], [10.927, 1.899, 5.91], [10.266, 6.428, 4.077], [1.601, 1.37, 4.034], [4.973, 8.393, 5.092], [10.719, 8.307, 8.053], [3.781, 10.831, 5.003], [9.776, 10.356, 10.48], [8.478, 8.11, 10.967], [9.289, 3.674, 7.116], [4.553, 10.354, 9.613], [9.012, 11.006, 4.316], [1.652, 6.224, 0.382], [7.273, 1.292, 2.52], [3.81, 5.052, 1.046], [6.821, 3.11, 7.909], [0.342, 1.669, 10.897], [4.334, 2.315, 8.159], [7.298, 4.184, 5.603], [6.359, 1.106, 9.353]], "Si": [[2.27, 5.127, 1.471], [1.633, 4.46, 8.724], [4.584, 6.858, 5.442], [5.345, 6.846, 8.514], [4.92, 4.053, 4.469], [4.2, 9.689, 8.206], [5.019, 10.001, 5.475], [8.959, 4.747, 0.673], [5.74, 2.533, 8.967], [0.987, 9.539, 2.035], [9.895, 2.22, 10.521], [9.205, 9.894, 3.076], [3.536, 3.157, 7.049], [5.809, 11.078, 10.339], [9.368, 7.537, 4.78], [8.468, 2.231, 2.026], [10.348, 9.371, 6.888], [8.109, 6.853, 10.039], [7.859, 3.162, 6.688], [10.901, 7.066, 9.05], [1.329, 2.369, 5.256], [8.498, 9.723, 0.075]]}}, "structure_relaxed_by_dft": {"cubic_cell_side_angstrom": 11.088, "positions_angstrom": {"Al": [[6.945, 5.814, 5.746], [2.792, 0.162, 3.656], [4.206, 4.554, 10.53], [0.306, 10.928, 10.457], [2.234, 5.157, 4.434], [1.806, 2.606, 0.182], [9.609, 1.582, 4.693], [7.892, 10.955, 5.748], [10.428, 2.523, 7.657], [5.844, 1.171, 3.444], [11.007, 6.344, 2.578]], "B": [[4.129, 0.994, 1.24], [1.488, 10.452, 7.834], [0.87, 7.29, 0.401]], "O": [[8.862, 10.075, 6.882], [6.851, 7.122, 8.992], [5.419, 3.353, 10.281], [8.16, 6.975, 5.709], [2.254, 9.758, 2.957], [0.51, 10.384, 6.844], [1.199, 10.183, 0.625], [8.153, 1.666, 5.9], [7.036, 10.086, 10.571], [3.074, 1.54, 0.651], [2.481, 2.111, 6.369], [8.941, 1.597, 0.589], [0.682, 3.238, 8.398], [10.002, 5.723, 1.354], [5.525, 5.736, 4.545], [8.632, 8.491, 3.667], [1.216, 10.98, 9.02], [5.71, 2.811, 3.916], [8.109, 3.79, 1.694], [4.603, 5.734, 9.343], [5.304, 10.117, 7.063], [9.619, 2.295, 3.162], [10.409, 8.476, 5.521], [10.77, 9.984, 2.864], [3.535, 4.284, 3.68], [7.782, 5.58, 10.963], [8.446, 10.045, 1.668], [1.613, 5.805, 2.888], [0.586, 7.883, 1.695], [1.168, 3.945, 5.031], [4.604, 3.774, 6.016], [5.252, 0.54, 0.629], [9.42, 6.418, 9.154], [4.218, 0.813, 2.666], [0.286, 7.798, 10.403], [5.533, 6.454, 6.824], [6.314, 10.845, 4.816], [9.638, 1.704, 8.993], [2.745, 9.947, 7.56], [0.903, 5.898, 8.707], [2.482, 3.895, 10.066], [1.453, 3.739, 1.423], [4.352, 8.082, 8.365], [3.048, 6.444, 5.35], [9.784, 3.822, 10.691], [2.8, 4.477, 7.582], [10.903, 1.891, 5.904], [10.23, 6.393, 4.074], [1.598, 1.373, 4.018], [4.969, 8.384, 5.094], [10.726, 8.305, 8.034], [3.766, 10.821, 5.003], [9.768, 10.342, 10.461], [8.475, 8.09, 10.941], [9.292, 3.681, 7.11], [4.541, 10.34, 9.607], [8.992, 10.996, 4.313], [1.646, 6.204, 0.396], [7.269, 1.281, 2.53], [3.811, 5.05, 1.061], [6.816, 3.138, 7.906], [0.335, 1.663, 10.875], [4.338, 2.299, 8.147], [7.3, 4.178, 5.585], [6.365, 1.1, 9.327]], "Si": [[2.267, 5.111, 1.487], [1.642, 4.449, 8.71], [4.566, 6.85, 5.434], [5.338, 6.827, 8.498], [4.898, 4.047, 4.45], [4.191, 9.675, 8.198], [5.007, 9.994, 5.471], [8.932, 4.741, 0.669], [5.742, 2.532, 8.956], [0.983, 9.521, 2.036], [9.872, 2.214, 10.497], [9.187, 9.885, 3.071], [3.538, 3.138, 7.036], [5.809, 11.06, 10.32], [9.348, 7.518, 4.777], [8.451, 2.229, 2.024], [10.338, 9.358, 6.865], [8.101, 6.84, 10.007], [7.859, 3.169, 6.685], [10.895, 7.058, 9.024], [1.321, 2.362, 5.251], [8.49, 9.702, 0.069]]}}, "run_times": ["melt and quench on the learned potential PET-MAD-S 1.6 (with VASP's single points, to correct its pressure), 6 runs (96 to 104 atoms): 4,529 to 4,949 s each on 4 vCPUs (AMD EPYC).", "r²SCAN+rVV10 relaxation in VASP, 6 runs (96 to 104 atoms): 192 to 490 s each on 16 vCPUs (AMD EPYC, Intel Xeon).", "r²SCAN response to a field in VASP, 4 runs (96 to 104 atoms): 673 to 1,254 s each on 16 vCPUs (AMD EPYC, Intel Xeon).", "r²SCAN response to a field in VASP (again, by damped steps, as the Born charges had missed their sum rule), 2 runs (101 to 104 atoms): 1,328 to 2,919 s each on 16 vCPUs (AMD EPYC).", "r²SCAN+rVV10 force constants in VASP, 4 runs (96 to 104 atoms): 456 to 947 s each on 16 vCPUs (AMD EPYC).", "r²SCAN+rVV10 elastic constants in VASP, 6 runs (96 to 104 atoms): 837 to 1,249 s each on 16 vCPUs (AMD EPYC).", "HSE06 levels in VASP, 4 runs (96 to 104 atoms): 122 to 158 s each on 16 vCPUs (AMD EPYC, Intel Xeon).", "r²SCAN optical spectrum in VASP, 4 runs (96 to 104 atoms): 316 to 712 s each on 16 vCPUs (AMD EPYC, Intel Xeon)."]}